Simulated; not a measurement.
{"formula": "LiCeSn", "space_group": "P6_3mc", "property": "magnetic moments under pressure", "method": {"name": "r²SCAN, from cells of slightly less and more volume with the shape and atoms relaxed, at 0 K", "program": "dft", "known_error": "In our tests of r²SCAN on three strongly magnetic metals, the net moment's fall with pressure was within 12% of the measured one in two of them, but three times too small in YFe₂, and in 29 crystals whose d ln m/d ln V was 1 or more, another meta-GGA found no magnetic order in half, and typically differed by a factor of two in the rest."}, "notes": ["The values leave out spin–orbit coupling.", "The remaining notes are on the crystal's structure and ground state.", "r²SCAN leaves the 4f electron of trivalent Ce at the Fermi level, which can make an insulator a metal. A partly filled 4f shell has several states in r²SCAN, and a calculation can end in one that is up to 0.1 eV per atom above the lowest.", "r²SCAN can give a metal moments that are too large, or that the real one lacks, and can choose the wrong order."], "caution": "Some of these results are doubtful; see the notes after them.", "structure": {"cell": {"a": 9.588, "c": 7.892}, "sites": [["Li", "2b", "1/3", "2/3", 0], ["Li", "6c", 0.1669, 0.8331, 0.3728], ["Ce", "2a", 0, 0, 0.1667], ["Ce", "6c", 0.4876, 0.5124, 0.6705], ["Sn", "2b", "1/3", "2/3", 0.3991], ["Sn", "6c", 0.1667, 0.8333, 0.9404]], "relaxed_in": "r²SCAN", "starting_structure": "a calculated one from the Materials Project"}, "values": {"log_moment_slope_with_log_volume": null, "hydrostatic_bulk_modulus_GPa": null}, "ground_state": {"method": "r²SCAN", "program": "dft", "energy_above_hull_meV_per_atom": 0, "magnetic_order": "ferrimagnetic", "kind_of_order_is_decided_in_this_method": false}, "notes_on_the_results": {"notes": ["The moments end in another state, even with no strain, so the numbers that follow may be far off, and don't count as results. With 2% less and more volume (steps of 0.02 in ln V), and the shape and atoms relaxed, in the same magnetic order, the pressure changes by +1.01 and −0.88 GPa, which is a bulk modulus of 47.4 GPa. Each 1% of volume changes a by 0.29% and c by 0.42%. The integral of the spin density's size, which is 0.41 μB per atom, changes by −2.51% when squeezed and by −2.09% when stretched, but some spins turn over, so no slope is given.", "Its elastic constants didn't settle whether the structure is mechanically stable, and these results are for it with its symmetry kept.", "The remaining notes are on the crystal's structure and ground state.", "The magnetic order is undecided, since the lowest states are too close to rank with confidence.", "A further run with spin–orbit coupling ended with markedly other moments than the ground state's, which may or may not be the coupling's doing."]}, "run_times": {"this_property": ["r²SCAN relaxation in a fixed cell, with its SCF unconverged, 11 runs (24 atoms, 160 k-points, spin-polarised): 31 to 77 min each on 16 vCPUs, summing to 9.6 h.", "r²SCAN relaxation in a fixed cell, 11 runs (24 atoms, 160 k-points, spin-polarised): from 60 min (3 steps) to 3.0 h (6 steps) on 32 vCPUs, summing to 22 h.", "Together these used 873 vCPU-hours."]}}